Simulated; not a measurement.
{"formula": "BaGaAlSe4", "space_group": "P4/nbm", "property": "electric field gradients and quadrupole couplings", "method": {"name": "r²SCAN+rVV10", "program": "dft", "known_error": "In our tests on 74 crystals, 83 quadrupole couplings of various elements lay typically 10% from the measured ones, and within 25% four times in five, though small ones can be far off."}, "notes": ["The gradients are for atoms at rest. Vzz is the tensor's principal value of largest size. A coupling is the size of eQVzz/h, for the isotope's tabulated quadrupole moment Q (Stone, IAEA, INDC(NDS)-0833, 2021).", "The remaining notes are on the crystal's structure and ground state.", "The gap in r²SCAN+rVV10 is typically 20 to 30% too narrow, by our tests."], "values": {"sites": {"Ba": {"Vzz_1e21_V_per_m2": 5.92, "asymmetry": 0.0, "isotope": "137Ba", "quadrupole_coupling_size_MHz": 33.8, "highest_NQR_line_MHz": 16.9}, "Ga": {"Vzz_1e21_V_per_m2": -1.7, "asymmetry": 0.0, "isotope": "69Ga", "quadrupole_coupling_size_MHz": 7.04, "highest_NQR_line_MHz": 3.52}, "Al": {"Vzz_1e21_V_per_m2": -0.4, "asymmetry": 0.0, "Vzz_axis": "along c", "isotope": "27Al", "quadrupole_coupling_size_MHz": 1.41, "highest_NQR_line_MHz": 0.424}, "Se": {"Vzz_1e21_V_per_m2": -17.4, "asymmetry": 0.76}}}, "structure": {"origin_choice": 2, "cell": {"a": 8.032, "c": 6.203}, "sites": [["Ba", "2a", 0.25, 0.25, 0], ["Ga", "2d", 0.75, 0.25, 0.5], ["Al", "2c", 0.75, 0.25, 0], ["Se", "8m", 0.0876, 0.9124, 0.2482]], "relaxed_in": "r²SCAN+rVV10", "starting_structure": "a calculated one, made by putting other elements into a structure from the Materials Project or the Crystallography Open Database and relaxing it with the learned potential PET-OMat"}, "ground_state": {"method": "r²SCAN+rVV10", "program": "dft", "energy_above_hull_meV_per_atom": 6, "magnetic_order": "none"}, "notes_on_the_results": {"notes": ["By Löwdin's projections, Al's p orbital along the axis of Vzz holds 0.52 electrons, and the two across it 0.58 each on average. These counts move charge from anions to cations, so they compare only between sites with like neighbours, and to about 0.03 electron. In our tests an imbalance of under 0.2 electron followed the gradient poorly."]}, "run_times": {"this_property": ["r²SCAN+rVV10 single point with electric field gradients (14 atoms, 96 k-points): 25 s on 4 vCPUs (AMD EPYC).", "r²SCAN+rVV10 single point (14 atoms, 96 k-points): 31 s on 4 vCPUs (AMD EPYC).", "Together these used 3.7 vCPU-minutes."]}}